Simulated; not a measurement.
{"formula": "CaIn2ZrO6", "space_group": "R3", "property": "Bader charges", "method": {"name": "r²SCAN, with Bader's analysis of the density", "program": "our DFT code", "known_error": "In our tests on over 100 crystals, our DFT code's and VASP's mean charges of an element differed by 0.01 e in the median, and by about 0.3 e at most, in perchlorates, where our DFT code's match a calculation with all the electrons."}, "notes": ["A Bader charge is not an oxidation state: in a salt it's usually smaller, and in an alloy it also counts how the atoms share the space.", "Our own script averages the atoms' charges, and gives any maximum of the density on a bond between two like atoms of a non-metal or metalloid to those atoms.", "The remaining notes are on the crystal's structure and ground state.", "The gap in r²SCAN is typically 20 to 30% too narrow, by our tests."], "values": {"mean_charges_e": {"Ca": 1.6, "In": 1.94, "Zr": 2.66, "O": -1.36}, "mean_basin_volumes_Å3": {"Ca": 11.7, "In": 12.2, "Zr": 10.4, "O": 14.2}}, "structure": {"cell": {"a": 5.564, "c": 14.743}, "sites": [["Ca", "3a", 0, 0, 0], ["In", "3a", 0, 0, 0.2178], ["In", "3a", 0, 0, 0.7195], ["Zr", "3a", 0, 0, 0.5087], ["O", "9b", 0.0051, 0.3155, 0.1171], ["O", "9b", 0.0658, 0.6928, 0.2772]], "relaxed_in": "r²SCAN", "starting_structure": "a calculated one from the Alexandria database"}, "ground_state": {"method": "r²SCAN", "program": "our DFT code", "energy_above_hull_meV_per_atom": 62, "magnetic_order": "none"}, "run_times": {"this_property": ["Our DFT code, r²SCAN single point with Bader charges (10 atoms, 7×7×7 k-mesh): 22 s on 4 vCPUs (AMD EPYC)."]}}